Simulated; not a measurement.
{"defect": "a dangling bond on As, backed by two Ga and one Al", "passivant": "O in place of the As", "place": "1.0 Å into the GaAs from interface 2, the lower As-terminated (001) face of GaAs under Al₂O₃", "stack": "Al₂O₃ on As-terminated GaAs(001)", "series": ["one dangling bond's passivants (at H107, a dangling bond on As, backed by two Ga and one Al) in a stack of Al₂O₃ on As-terminated GaAs(001), by the passivant", "O in place of the As on the dangling bonds in a stack of Al₂O₃ on As-terminated GaAs(001)"], "model": "The clean cell has 242 atoms and is 11.3 × 11.3 Å in the plane. It repeats 19 Å of GaAs and 12 Å of amorphous Al₂O₃, with no vacuum. The cell is a periodic stack of 19 Å of GaAs(001), at its own r²SCAN lattice in the plane, and 12 Å of amorphous Al₂O₃, of about 3.1 g/cm³. The channel's two faces have 12 As–Al and 4 As–H bonds, and 4 As–As between their own atoms. The film has just enough oxygen to close every shell. The learned potentials NEP89 and PET-MAD melted the film and cooled it over about 110 ps, with restraints that kept the faces' chosen bonds, the layers and a small dipole, and kept it from crystallising. It was chosen from several such quenches for a clean gap and a weak field in the channel, in r²SCAN. r²SCAN made and undid 24 defects in it, to let it settle, and relaxed its atoms and its period. A real interface has many local structures, and this is only one model. Its faces' As was allowed to bond to the film's metal but not to O, which sets a large dipole. Eight As atoms there are threefold. In HSE06 the film's bands, and probably its defects' levels with them, lie 1.0 eV lower against the channel than on a cation-terminated (001) face, and the barrier for electrons is 0.4 eV in place of 1.4. Measured barriers are nearer the latter.", "method": "Plane-wave PAW DFT in our DFT code, with waves that fade out about a cutoff of 510 eV and end at 561, the one k-point (¼, ¼, ¼) and 0.01 eV of Gaussian smearing. The meta-GGA r²SCAN and the screened hybrid HSE06 each relaxed all the atoms, at a fixed lattice. The learned potential PET-MAD, which knows no charge, relaxed 10 starts of the bare defect and 13 with the passivant, and proposed their forms. Rough neutral single points, and then the relaxed states' orbitals, suggested which charges could be stable with the Fermi level between about -1.6 and 1.8 eV on HSE06's scale below. No charge past ±4 was tried, nor past ±2 in a cell that differs from the clean one only by an O atom or an added H. r²SCAN relaxed the likeliest forms, and any that were built by rule, with the charge +1, 0 or −1 when bare and +2, +1 or 0 with the passivant. HSE06 relaxed the lowest of them, and further starts. Each charge's lowest state was then solved again with a free spin and a search for lower electronic states. A charge counts only if it stays at the defect, and its periodic images are removed by this study's own solution of Komsa and Pasquarello's model for layered dielectrics. The single points are only of the charges that HSE06 holds. So small a cell can't show a shallow level. A layer's band edges are calculated apart, in the same functional on a k-mesh, and lined up by the potential at its inner atoms. They are the bulk material's, and lack a thin layer's confinement, though a monolayer's are those of the lone sheet. A crystal's have r²SCAN's shift from spin–orbit coupling, which nothing else has, and a glass's lie in the tails of its bands. No energy has vibrations or temperature.", "known_errors": "Against 10 measured activation energies of H₂'s reaction with dangling bonds and of the H's loss, with zero-point terms, HSE06 was 0.35 eV off on average (16% of their size). That missed our marks, but beat predicting no change between like cases. The others' mean misses were: HISS 0.36 eV (17%), r²SCAN 0.39 eV (18%). At the Si and Ge of a channel, its barriers counted from H₂ in the gas were on average 0.33 eV too low (21%), and its energies to free an H atom 0.48 eV too high (18%). Some of the measured barriers count from H₂ dissolved in the oxide, which could move that first error by 0.1 eV (6%) either way. Those are all in Si, SiGe, SiC or SiO₂, and no other material's, passivant's or step's energy was checked. r²SCAN's anharmonic X–H stretches were on average 2.6% from 12 measured ones, some of them on free surfaces. That failed our check, as it did no better between like cases than predicting no change. Against 10 measured levels of dangling bonds at Si and SiC under SiO₂, HSE06 was 0.58 eV off on average (28% of the gap). That failed our check, as it did no better between like cases than predicting no change. On Si its +1/0 levels were on average 0.31 eV too low (28%), and its 0/−1 levels 0.13 eV too high (12%). On SiC those of a C adatom over a second-layer C, which may not be the measured centre, were 2.01 eV too high (62%). Against 46 measured levels of main-group defects in bulk crystals, placed in the middle of such stacks' channels, HSE06 gave a value for 43, and was 0.13 eV off on average (7% of the gap). That missed our marks, but beat predicting no change between like cases. Against 24 measured levels of transition metals placed likewise, HSE06 was 0.18 eV off on average (13% of the gap). That passed our check. Against 9 measured levels in insulators, which are less surely assigned, HSE06 gave a value for 7, and was 0.54 eV off on average (8% of the insulator's calculated gap), mostly too low. That missed our marks, but beat predicting no change between like cases. Against 36 measured valence offsets at insulators, HSE06 was 0.73 eV off on average (36% of their size), mostly too low. That missed our marks, but beat predicting no change between like cases. HSE06's isotropic hyperfine couplings were a median of 22% from 9 measured ones. That missed our marks, but beat predicting no change between like cases. This stack's HSE06 barrier for holes from GaAs into amorphous Al₂O₃, as a mean over its interfaces, is 1.01 eV (36%) over the median of 3 laboratories' measurements, which span 0.7 eV. This stack's HSE06 barrier for electrons from the valence edge of GaAs into amorphous Al₂O₃, as a mean over its interfaces, is 1.87 eV (54%) under the median of 2 laboratories' measurements. A 4×4 k-mesh moved r²SCAN's formation energies of seven defects by up to 0.03 eV (about 1%) in a stack on Si that is 12 Å wide, and a Si vacancy's by 0.18 eV (about 5%) in one of 11 Å. The search for forms had one round unless the method says two, and it can miss a lower one, above all in a glass. After one round, a harder search put some charge over 0.1 eV lower in r²SCAN in 18 of 70 random defects, by 0.55 eV on average (19% of those formation energies) and up to 1.3. After two, a third round did so in 8 of 50 others, by 0.47 eV on average (23% of those formation energies) and up to 1.0. A state with fewer than two unpaired electrons had our DFT code's light search for lower electronic states, and its standard one lowered none of 180 such states. In 139 defects, VASP's r²SCAN levels on the same structures differed by 0.02 eV on average (0.8% of the first layer's HSE06 gap). In 73 cases drawn at random, a wider search from another seed found a passivated form over 0.1 eV lower in r²SCAN for 21, by up to 3.44 eV (74% of its binding energy). In 69 cases, VASP's r²SCAN binding energy on the same structures differed by 0.03 eV on average (0.5%).", "notes": ["With the passivant: None of the other charges that were tried gave HSE06 a deep level in that range. This cell can't show a shallow level."], "conventions": "Edges, levels and orbitals count from each functional's own valence edge of GaAs, where that layer comes nearest to the bare defect. A built-in field makes that edge vary with depth, which moves any energy that changes the charge. A binding energy is what it takes to remove the passivant, and a reaction energy is negative where passivation gives energy off. A solid element has its r²SCAN structure, with rVV10 for As, a dense k-mesh, and no spin unless it's Cr, Mn, Fe, Co or Ni. An energy at an edge or at mid-gap has the Fermi level there in GaAs, and each defect in its lowest held charge. Atoms keep their numbers in the clean stack, added ones follow those, and z runs across the layers. Each near atom is at its periodic image nearest the defect, so a bond may cross the cell's edge. An IAO charge is an atom's charge in our DFT code's intrinsic atomic orbitals.", "band_edges_eV": {"HSE06": {"GaAs": {"valence": 0.0, "conduction": 1.25}, "amorphous Al₂O₃": {"valence": -3.64, "conduction": 1.79}}, "HISS": {"GaAs": {"valence": 0.0, "conduction": 1.62}, "amorphous Al₂O₃": {"valence": -4.22, "conduction": 2.29}}, "TASK": {"GaAs": {"valence": 0.0, "conduction": 1.56}, "amorphous Al₂O₃": {"valence": -3.36, "conduction": 2.76}}, "r²SCAN": {"GaAs": {"valence": 0.0, "conduction": 0.85}, "amorphous Al₂O₃": {"valence": -3.06, "conduction": 1.32}}, "G₀W₀ from HSE06, in the bulk crystal, on HSE06's scale, with no like correction to the defect's levels": {"known_error": "G₀W₀'s edges aren't shown to be better than the hybrids'. It has no vertex terms or vibrations, its gap of Si is 1.41 eV, or 26% over the 1.12 measured at room temperature, and a start from r²SCAN made seven crystals' gaps 6 to 15% narrower.", "GaAs": {"valence": -0.58, "conduction": 0.91}}}, "reaction_energy_at_mid-gap_eV": {"exchanging atoms with O₂ molecules and grey As": {"HSE06": -1.58, "HISS": -1.66, "r²SCAN": -1.83}}, "effect on the gap of GaAs": {"bare, it has a deep level in the gap; with the passivant, it is neutral across the gap": ["HSE06", "HISS", "r²SCAN"]}, "lowest_held_charges_as_the_Fermi_level_rises_through_that_gap": {"bare": {"HSE06": ["+1", "−1"], "HISS": ["+1", "−1"], "TASK": ["+1", "−1"], "r²SCAN": ["+1", "−1"]}, "passivated": {"HSE06": ["0"], "HISS": ["0"], "r²SCAN": ["0"]}}, "charge_transition_levels_eV": {"bare": {"+1/−1": {"HSE06": 1.09, "HISS": 1.26, "TASK": 0.89, "r²SCAN": 0.79}}, "passivated": "No deep level was found."}, "agreement_of_the_functionals": {"all_give_the_reaction_with_the_elements_one_sign": true, "all_give_one_effect_on_the_gap": true}, "bare_at_mid-gap_in_HSE06": [{"charge": "+1", "net_spin_moment_mu_B": 0, "atoms": [{"atom": "As3", "bonds_angstrom": {"As6": 2.483, "Ga11": 2.491, "Ga12": 2.519, "Al184": 2.774}, "bond_angles_degrees": [92.9, 99.7, 102.8, 107.6, 117.2, 132.5], "iao_charge": -0.08, "iao_charge_in_the_clean_stack": -0.13}], "new_bonds_angstrom": {"As3–As6": 2.48}, "largest_move_of_a_host_atom_angstrom": {"within 5 Å": 1.23, "beyond": 0.12}, "included_correction_for_periodic_images_eV": 0.04}], "passivated_in_HSE06": [{"charge": "0", "net_spin_moment_mu_B": 0, "atoms": [{"atom": "O243", "bonds_angstrom": {"Ga11": 1.811, "Ga12": 1.841}, "bond_angles_degrees": [125.9], "iao_charge": -0.81}, {"atom": "Al180", "bonds_angstrom": {"O196": 1.897, "O225": 1.926, "O215": 1.951, "O202": 2.172, "As6": 2.471}, "iao_charge": 1.11, "iao_charge_in_the_clean_stack": 1.12}, {"atom": "O194", "bonds_angstrom": {"Al223": 1.685, "Al216": 1.696}, "bond_angles_degrees": [137.5], "iao_charge": -0.94, "iao_charge_in_the_clean_stack": -0.91}, {"atom": "O215", "bonds_angstrom": {"Al117": 1.745, "Al184": 1.825, "Al180": 1.951}, "bond_angles_degrees": [98.0, 98.9, 157.4], "iao_charge": -0.9, "iao_charge_in_the_clean_stack": -0.88}, {"atom": "Al223", "bonds_angstrom": {"O194": 1.685, "O181": 1.8, "O142": 1.822, "O146": 1.876}, "bond_angles_degrees": [96.8, 98.2, 105.5, 107.7, 116.2, 133.6], "iao_charge": 1.35, "iao_charge_in_the_clean_stack": 1.34}], "new_bonds_angstrom": {"Ga11–O243": 1.81, "Ga12–O243": 1.84}, "broken_bonds_angstrom": {"Al180–O194": 2.6, "O215–Al223": 2.6}, "largest_move_of_a_host_atom_angstrom": {"within 5 Å": 0.37, "beyond": 0.22}, "included_correction_for_periodic_images_eV": 0.0, "near_atoms_angstrom": {"O243": [0.0, 0.0, 0.0], "Ga11": [-1.12, 1.09, 0.91], "Ga12": [1.12, -1.26, 0.74], "As20": [2.81, 0.02, 2.11], "O125": [1.46, -0.53, -3.23], "As19": [0.04, 2.75, 2.31], "As24": [-2.88, -0.09, 2.15], "As17": [-0.11, -2.86, 2.2], "Al184": [-0.34, -0.73, -3.6], "As2": [2.05, -3.09, -0.65], "O208": [-0.37, 1.15, -3.63], "As8": [-2.38, 3.13, -0.42], "O196": [-0.28, -2.53, -3.2], "Al221": [1.57, 1.27, -3.57], "Al154": [2.52, -1.93, -2.71], "Ga28": [1.46, 1.35, 3.69], "O215": [-2.15, -0.97, -3.49], "As6": [-3.17, -3.3, -0.81], "Al180": [-2.14, -2.86, -3.01], "O181": [-0.28, -0.8, -5.46], "Al117": [-3.83, -0.81, -3.93], "O202": [-4.22, -2.43, -3.43], "O225": [-1.55, -4.6, -3.59], "Al223": [-1.88, -1.36, -6.05], "O194": [-2.05, -2.98, -5.6], "O146": [-3.65, -0.82, -5.72], "Al216": [-1.37, -4.47, -6.04], "O142": [-1.59, -1.04, -7.81]}}], "charges_tried_and_not_held_with_the_passivant": {"HSE06": {"+1": "the charge or a change of bonds went elsewhere in the stack"}, "r²SCAN": {"+2": "a hole lay in the stack's own filled states, wholly or in part", "+1": "the charge or a change of bonds went elsewhere in the stack"}}, "run_times": ["r²SCAN relaxation in our DFT code, 14 runs (241 to 242 atoms): 146 to 2,433 s each on 16 vCPUs (AMD EPYC, AMD EPYC 9755, Intel Xeon).", "search of the defect's forms with the learned potential PET-MAD, 2 runs (241 atoms): 136 to 247 s each on 16 vCPUs (AMD EPYC, Intel Xeon).", "r²SCAN single point with a search for lower states in our DFT code, 4 runs (241 to 242 atoms): 100 to 299 s each on 32 vCPUs (AMD EPYC, AMD EPYC 9755, Intel Xeon).", "r²SCAN rough single points on the proposed forms in our DFT code, 2 runs (241 atoms): 173 to 202 s each on 16 vCPUs (AMD EPYC, Intel Xeon 6975P-C).", "r²SCAN relaxation in our DFT code, 3 runs (241 atoms): 29 to 39 s each on one H100.", "HSE06 relaxation in our DFT code (242 atoms): 32 s on one H200.", "HSE06 single point with a search for lower states in our DFT code (242 atoms): 48 s on one H200.", "HSE06 relaxation in our DFT code, 7 runs (241 atoms): 251 to 2,585 s each on 32 vCPUs (AMD EPYC, AMD EPYC 9755, Intel Xeon).", "HSE06 single point with a search for lower states in our DFT code, 2 runs (241 atoms): 46 s each on one H100.", "HISS single point with a search for lower states in our DFT code, 2 runs (241 atoms): 829 to 891 s each on 32 vCPUs (AMD EPYC).", "HISS single point with a search for lower states in our DFT code (242 atoms): 74 s on one H200.", "HISS single point with a search for lower states in our DFT code (241 atoms): 62 s on one H100.", "TASK single point with a search for lower states in our DFT code, 3 runs (241 to 242 atoms): 99 to 339 s each on 32 vCPUs (AMD EPYC, AMD EPYC 9755).", "HSE06 single point with a search for lower states in our DFT code (241 atoms): 1,141 s on 32 vCPUs (Intel Xeon)."]}